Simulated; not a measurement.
{"material": "amorphous SiO₂/largely crystalline HfO₂ with an oxide layer of 75% Na and 25% Dy", "family": "dipole layers between amorphous silica and largely crystalline hafnia", "design": {"dopant": "Na", "codopant": "Dy", "share": 25}, "added_cations_1e14_per_cm2": {"Dy": 1.81, "Na": 5.44}, "method": "Learned potentials made this structure. NEP89 quenched the two films, and PET-MAD relaxed them, and then, with every mass set to 25 u, melted the middle of the stack at 5000 K, held it at 3200 K for 4.5 ps, cooled it to 1400 K in 9 ps and then to 100 K, and relaxed it. r²SCAN in our DFT code at 500 eV (PAW, Γ point, dipole correction) then relaxed it for up to 12 steps, towards 0.12 eV/Å. Atoms tagged 0 stayed where the potentials put them, and those tagged 2 moved as one body. The undoped stacks' and crystalline oxides' values were calculated beforehand in our DFT code, with the same PAW files. A threshold shift is the vacuum step of a blank, which is the same stack with a layer of HfO₂, less this stack's. The learned potential is poor for open 4f shells, so it melted Y in place of Dy, and only the DFT relaxation tells the two apart. There Dy is trivalent, with its 4f electrons held in the core, so their levels are left out of the gap.", "check_against_measurements": "This method missed its check: for six elements, differences between mean shifts were 0.32 V off, where 0.25 was allowed and predicting no change gives 0.44. That supports a large change's direction, and not its size. The other quantities are unchecked. Measured with Dy alone, in other stacks: about −0.25 V from a 1 nm cap, of which an unknown share reached the interface (Van Elshocht et al., Journal of Vacuum Science and Technology B 27, 209, 2009). No measured shift was compared for Na.", "limits": "There is no silicon channel, gate metal or fixed charge, and the layer was put at the interface by hand. The potentials have no explicit long-range electrostatics. PET-MAD's energies favour large dipoles more than r²SCAN's do, so it probably exaggerates differences between layers. The slab's free faces can set its gap. The melt's height is fixed by an assumed volume for each oxide, which the added thickness mostly repeats.", "note": "This is one small glass. Its step scatters from glass to glass by 0.6 to 1.2 V, depending on the layer, so only the mean of many is a prediction. A state's shares are as our DFT code divides it among the atoms, and another division would give other shares.", "caution": "Some of these results are doubtful; see the notes after them.", "zero_of_the_shifts": "The blank only adds HfO₂ to HfO₂, which should shift nothing, yet its vacuum step lies 0.26 ± 0.05 V from that of the stack with no layer, for an unknown cause. So the zero of these shifts is unsure by about that much, and those from the blank were mostly more negative than the measured ones.", "threshold_shift_of_all_cells_V": {"mean": -1.34, "standard_error": 0.082, "cells": 127, "mean_from_the_stack_with_no_layer": -1.087}, "r2SCAN": {"vacuum_step_hafnia_less_silica_eV": -0.051, "slab_gap_eV": 3.981, "highest_filled_state_shares": {"O": 0.93, "Si": 0.0, "Hf": 0.05, "Na": 0.02, "Dy": 0.0}, "lowest_empty_state_shares": {"O": 0.69, "Si": 0.25, "Hf": 0.0, "Na": 0.05, "Dy": 0.0}, "threshold_shift_V": -0.948, "largest_force_left_eV_per_angstrom": 0.362, "dopants": {"Dy": {"effective_coordination_number": 5.17, "oxygen_bond_angstrom": 2.257, "share_of_its_oxygens_on_Si": 0.55, "share_of_its_oxygens_on_Hf": 0.45}, "Na": {"effective_coordination_number": 4.4, "oxygen_bond_angstrom": 2.318, "share_of_its_oxygens_on_Si": 0.62, "share_of_its_oxygens_on_Hf": 0.46}}, "Si_O_Si_bridges": 43, "oxygens_on_one_Si": 10, "O_O_bonds": 0}, "structure_from_the_learned_potentials": {"cell_angstrom": [10.5, 10.5, 28.0], "elements": "O O Si Si Si Si O Si O O O Si O O O O O O O O Si Si Si Si O O O O O O O Si O O O O O O Si O Si O O O Si Si Si Si O O Si Si Si O O O Si O O O O O O Si Si Si O O O O O O Hf O O O Hf O Hf O O Hf Hf O Hf O O O O Hf O Hf Hf O O O O O O O O O O O O O O O O Hf O O Hf Hf O Hf O O O O Hf Hf Hf O Hf Hf Hf Hf O O O O O O Hf O O O O Hf Hf O O Hf O Na Na Dy O O O O Na Na Na Dy Na O", "tags": "01000011111001110101001001000010001001101101101111101111101100010011000011211122222122212221112211222121211111121222211212121221121122211211212111111111111111", "positions_angstrom": [[1.488, 1.186, 6.832], [4.052, 1.064, 10.254], [5.208, 3.607, 6.176], [2.001, 6.512, 8.397], [0.108, 1.765, 7.527], [2.524, 10.424, 6.606], [9.338, 3.832, 13.958], [7.59, 1.129, 11.589], [4.016, 3.14, 11.644], [0.447, 10.049, 13.434], [6.815, 2.132, 12.55], [10.142, 4.735, 7.827], [2.964, 9.984, 8.125], [10.258, 5.694, 12.235], [5.14, 9.317, 9.388], [7.096, 7.855, 10.177], [0.076, 7.246, 5.033], [1.869, 8.17, 15.318], [6.92, 10.474, 6.045], [9.479, 8.236, 12.205], [5.449, 0.636, 6.379], [6.545, 5.991, 6.318], [4.233, 4.706, 11.527], [3.738, 6.014, 6.041], [5.057, 3.62, 7.793], [6.707, 3.8, 9.673], [7.717, 6.801, 5.562], [5.443, 2.107, 5.7], [2.614, 6.814, 5.209], [1.752, 9.341, 5.675], [2.125, 7.107, 9.904], [5.653, 4.68, 8.856], [9.348, 0.839, 7.018], [1.266, 7.563, 7.401], [8.35, 4.301, 11.574], [9.539, 5.99, 7.006], [3.376, 6.123, 7.626], [5.377, 5.221, 12.484], [9.783, 4.137, 12.442], [9.103, 8.836, 6.148], [9.822, 9.845, 12.329], [0.394, 1.831, 9.134], [10.342, 3.314, 7.046], [10.311, 0.109, 10.966], [8.206, 3.576, 10.133], [9.23, 7.217, 5.962], [3.484, 1.642, 11.67], [9.402, 6.844, 13.136], [4.592, 5.165, 9.942], [0.047, 2.978, 11.603], [0.46, 1.605, 10.758], [4.172, 0.146, 9.004], [2.658, 6.966, 11.535], [9.16, 4.41, 9.098], [2.11, 5.519, 14.896], [1.743, 7.385, 12.836], [1.454, 6.888, 14.407], [7.96, 9.428, 8.242], [1.922, 1.427, 11.388], [6.947, 0.024, 10.614], [6.523, 4.466, 5.75], [3.907, 4.44, 5.614], [3.986, 0.092, 5.859], [6.819, 9.283, 9.56], [1.427, 7.761, 5.784], [8.323, 10.082, 6.816], [8.44, 2.005, 10.413], [2.775, 5.357, 11.707], [5.176, 6.732, 5.851], [1.083, 5.178, 8.437], [6.45, 5.825, 7.969], [5.37, 0.556, 7.998], [7.348, 1.873, 18.867], [2.317, 2.903, 18.155], [7.551, 4.351, 21.145], [4.154, 0.807, 17.237], [5.724, 9.944, 17.347], [9.664, 7.967, 18.362], [7.552, 8.132, 22.524], [0.556, 6.885, 20.942], [4.051, 4.357, 21.154], [5.802, 5.468, 21.428], [4.049, 8.135, 22.529], [7.271, 8.752, 18.1], [5.802, 0.224, 21.436], [0.551, 4.356, 21.154], [9.301, 1.586, 22.916], [3.583, 3.089, 15.569], [2.3, 1.591, 22.924], [4.051, 2.887, 22.548], [5.801, 1.588, 22.914], [0.633, 6.506, 18.751], [7.812, 6.918, 18.785], [2.341, 0.551, 19.359], [2.301, 9.283, 22.96], [2.301, 4.036, 22.967], [10.312, 2.545, 17.123], [0.633, 5.268, 17.146], [9.298, 4.031, 22.966], [0.554, 9.61, 21.144], [4.044, 1.638, 20.961], [4.628, 8.385, 17.835], [2.3, 6.841, 22.907], [7.638, 5.939, 17.09], [7.55, 1.633, 20.959], [7.91, 3.552, 18.066], [5.51, 10.335, 15.372], [5.906, 5.914, 19.185], [0.534, 10.386, 17.418], [6.167, 4.552, 17.372], [6.777, 3.86, 15.618], [4.039, 6.886, 20.943], [0.682, 9.764, 15.381], [0.553, 8.133, 22.529], [5.803, 9.279, 22.956], [2.301, 0.229, 21.442], [7.551, 9.606, 21.138], [2.34, 5.464, 19.379], [7.468, 0.706, 17.252], [4.05, 9.61, 21.144], [3.992, 1.203, 15.122], [0.551, 2.886, 22.548], [3.885, 1.857, 18.882], [9.302, 6.836, 22.896], [9.019, 9.762, 17.651], [9.301, 5.467, 21.428], [2.301, 5.473, 21.433], [3.88, 6.8, 18.77], [5.736, 0.493, 19.289], [5.804, 4.033, 22.966], [8.478, 0.215, 12.662], [2.132, 7.735, 18.411], [5.799, 6.839, 22.894], [0.553, 1.638, 20.961], [7.551, 2.884, 22.544], [4.138, 5.37, 17.247], [9.24, 0.718, 19.233], [9.3, 9.276, 22.954], [5.533, 3.024, 18.611], [0.649, 1.562, 18.574], [9.303, 0.223, 21.437], [9.302, 5.64, 19.376], [7.55, 6.88, 20.94], [2.509, 4.406, 16.582], [2.267, 0.417, 15.308], [3.052, 9.322, 13.178], [9.023, 6.856, 10.227], [9.245, 4.232, 16.399], [7.91, 6.369, 13.38], [9.196, 9.625, 15.703], [3.968, 7.828, 11.639], [3.91, 0.944, 13.044], [6.16, 7.415, 12.269], [7.596, 0.594, 14.772], [4.804, 7.306, 9.586], [6.974, 4.202, 13.493], [2.666, 9.593, 17.617], [10.299, 6.947, 14.493]]}, "structure_after_r2SCAN": {"cell_angstrom": [10.5, 10.5, 28.0], "elements": "O O Si Si Si Si O Si O O O Si O O O O O O O O Si Si Si Si O O O O O O O Si O O O O O O Si O Si O O O Si Si Si Si O O Si Si Si O O O Si O O O O O O Si Si Si O O O O O O Hf O O O Hf O Hf O O Hf Hf O Hf O O O O Hf O Hf Hf O O O O O O O O O O O O O O O O Hf O O Hf Hf O Hf O O O O Hf Hf Hf O Hf Hf Hf Hf O O O O O O Hf O O O O Hf Hf O O Hf O Na Na Dy O O O O Na Na Na Dy Na O", "tags": "01000011111001110101001001000010001001101101101111101111101100010011000011211122222122212221112211222121211111121222211212121221121122211211212111111111111111", "positions_angstrom": [[1.488, 1.186, 6.832], [4.018, 1.239, 10.091], [5.208, 3.607, 6.176], [2.001, 6.512, 8.397], [0.108, 1.765, 7.527], [2.524, 10.424, 6.606], [9.401, 3.982, 13.88], [7.656, 1.185, 11.575], [4.054, 3.256, 11.587], [0.677, 10.222, 13.266], [6.903, 2.219, 12.522], [10.142, 4.735, 7.827], [2.964, 9.984, 8.125], [10.262, 5.793, 12.069], [5.142, 9.38, 9.481], [7.085, 7.874, 10.172], [0.076, 7.246, 5.033], [1.784, 8.237, 15.251], [6.92, 10.474, 6.045], [9.564, 8.354, 12.218], [5.449, 0.636, 6.379], [6.545, 5.991, 6.318], [4.23, 4.824, 11.485], [3.738, 6.014, 6.041], [5.057, 3.62, 7.793], [6.685, 3.807, 9.695], [7.717, 6.801, 5.562], [5.443, 2.107, 5.7], [2.614, 6.814, 5.209], [1.752, 9.341, 5.675], [2.115, 7.163, 9.87], [5.653, 4.68, 8.856], [9.348, 0.839, 7.018], [1.266, 7.563, 7.401], [8.379, 4.357, 11.507], [9.539, 5.99, 7.006], [3.376, 6.123, 7.626], [5.398, 5.356, 12.397], [9.821, 4.235, 12.348], [9.103, 8.836, 6.148], [9.958, 9.948, 12.279], [0.44, 1.901, 9.108], [10.342, 3.314, 7.046], [10.393, 0.155, 10.865], [8.199, 3.594, 10.102], [9.23, 7.217, 5.962], [3.545, 1.754, 11.558], [9.441, 6.912, 13.044], [4.573, 5.222, 9.89], [0.059, 3.041, 11.539], [0.516, 1.669, 10.72], [4.172, 0.146, 9.004], [2.638, 7.055, 11.495], [9.127, 4.43, 9.058], [2.231, 5.608, 14.65], [1.697, 7.52, 12.753], [1.472, 6.959, 14.318], [7.96, 9.428, 8.242], [1.968, 1.539, 11.377], [7.006, 0.036, 10.657], [6.523, 4.466, 5.75], [3.907, 4.44, 5.614], [3.986, 0.092, 5.859], [6.838, 9.318, 9.586], [1.427, 7.761, 5.784], [8.323, 10.082, 6.816], [8.461, 2.028, 10.353], [2.767, 5.449, 11.678], [5.176, 6.732, 5.851], [1.083, 5.178, 8.437], [6.45, 5.825, 7.969], [5.37, 0.556, 7.998], [7.748, 2.277, 18.572], [2.832, 3.342, 18.166], [7.941, 4.771, 20.86], [4.556, 1.167, 16.968], [6.101, 10.261, 17.069], [10.014, 8.414, 18.173], [7.942, 8.552, 22.238], [0.946, 7.305, 20.657], [4.442, 4.777, 20.869], [6.192, 5.887, 21.143], [4.44, 8.555, 22.244], [7.643, 9.11, 17.847], [6.192, 0.643, 21.151], [0.942, 4.776, 20.869], [9.691, 2.006, 22.631], [3.504, 3.191, 15.305], [2.691, 2.011, 22.639], [4.441, 3.307, 22.262], [6.192, 2.008, 22.629], [1.023, 7.04, 18.529], [8.157, 7.257, 18.477], [2.717, 0.939, 19.061], [2.692, 9.703, 22.675], [2.692, 4.455, 22.682], [11.258, 3.28, 16.764], [1.0, 5.886, 16.913], [9.688, 4.451, 22.68], [0.944, 10.03, 20.859], [4.434, 2.058, 20.676], [4.997, 8.687, 17.446], [2.69, 7.26, 22.622], [7.943, 6.256, 16.756], [7.94, 2.053, 20.674], [8.328, 3.82, 17.524], [5.938, 10.664, 15.117], [6.27, 6.302, 18.898], [0.88, 10.909, 17.106], [6.443, 4.887, 17.083], [6.42, 3.95, 15.397], [4.43, 7.306, 20.658], [1.008, 10.029, 15.206], [0.944, 8.553, 22.244], [6.194, 9.699, 22.67], [2.692, 0.649, 21.156], [7.942, 10.026, 20.852], [2.683, 5.888, 19.107], [7.846, 1.068, 16.997], [4.44, 10.03, 20.859], [4.335, 1.428, 14.876], [0.941, 3.306, 22.263], [4.361, 2.202, 18.642], [9.693, 7.256, 22.611], [9.374, 10.176, 17.445], [9.692, 5.887, 21.143], [2.691, 5.893, 21.148], [4.24, 7.128, 18.455], [6.152, 0.865, 19.009], [6.195, 4.453, 22.681], [8.641, 0.354, 12.618], [2.555, 8.234, 18.298], [6.19, 7.259, 22.609], [0.943, 2.058, 20.676], [7.942, 3.304, 22.259], [4.382, 5.604, 16.995], [9.665, 1.227, 18.924], [9.69, 9.696, 22.669], [5.979, 3.428, 18.436], [1.124, 2.028, 18.324], [9.693, 0.643, 21.152], [9.672, 6.023, 19.065], [7.94, 7.3, 20.655], [2.651, 4.55, 16.425], [2.832, 0.26, 15.07], [3.188, 9.455, 13.039], [8.971, 6.816, 10.183], [9.767, 4.801, 16.157], [7.939, 6.464, 13.254], [9.524, 9.93, 15.516], [3.968, 7.885, 11.592], [4.117, 1.004, 12.828], [6.143, 7.571, 12.309], [7.96, 1.065, 14.659], [4.836, 7.346, 9.561], [6.987, 4.346, 13.399], [3.054, 9.996, 17.342], [10.309, 6.808, 14.428]]}, "notes_on_the_results": {"known_limit": "Where our DFT code holds a lanthanide's 4f shell in the core, it uses pslibrary's PAW files with an added f projector. That projector was set by agreement with VASP, so a repeat in VASP isn't wholly independent. "}, "run_times": ["melt and quench of 2 cells with the learned potential PET-MAD, 64 runs (158 atoms): 2,603 to 5,170 s each on 4 vCPUs (AMD EPYC, Intel Xeon).", "r²SCAN relaxation in our DFT code, 127 runs (158 atoms): 119 to 779 s each on 16 vCPUs (AMD EPYC, Intel Xeon).", "HSE06 single point in our DFT code, 4 runs (158 atoms): 431 to 1,361 s each on 16 vCPUs (AMD EPYC, Intel Xeon)."]}